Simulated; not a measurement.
{"formula": "Sc4Mg3In2", "space_group": "P-3m1", "property": "relaxed structure and formation energy", "method": {"name": "r²SCAN", "program": "dft", "known_error": "On alloys and other crystals with few anions or none in our tests, it missed measured formation enthalpies by 0.05 eV per atom and volumes by 1.5% on average. Its competing phases and elements may have used any of our builds. Put on one zero, their energies agreed within 0.13 meV per atom in nine of ten, but about one magnetic run in fifty ended in another state."}, "notes": ["A learned potential took the relaxation's first steps, and DFT finished it. No distortion of lower symmetry was looked for, except any that an order of spins or orbitals brings, so the crystal may be unstable against one.", "The hull is built from a list of measured and predicted phases of these elements, in the same method. Most of those were relaxed by a learned potential and then loosely by DFT, which in a few left the potential's cell as it was.", "In our tests the cohesive energies of 22 transition metals missed by 0.4 eV per atom on average, and a compound carries its elements' errors in proportion.", "The states at the Fermi level are averaged over about 0.1 eV.", "A label such as Sc1 counts that element's sites, in the structure's order.", "The formation energy is relative to hcp Sc (ferromagnetic in r²SCAN, unlike the real metal; the moments lower that metal by about 40 meV per Sc atom), hcp Mg and tetragonal In.", "Our list of phases has no other structure of this formula, so none was compared."], "values": {"formation_energy_eV_per_atom": -0.275, "energy_above_hull_meV_per_atom": 45, "cohesive_energy_eV_per_atom": 3.17, "band_gap_eV": 0.0, "states_at_fermi_level_per_eV_per_atom": 0.47, "unenhanced_sommerfeld_coefficient_mJ_per_K2_per_mol_of_atoms": 1.11, "density_g_per_cm3": 3.88, "volume_Å3_per_atom": 22.91, "magnetic_order": "none", "dimensions_of_bonding": 3, "is_polar": false, "nearest_neighbours_Å": {"Mg–Mg": 2.9, "Sc–In": 2.95, "Sc–Mg": 3.13}, "neighbours": {"Sc1": "7 Mg (1 at 3.13, 3 at 3.25 and 3 at 3.40 Å), 3 In at 3.15 Å and 4 Sc (1 at 3.29 and 3 at 3.45 Å)", "Sc2": "4 In (3 at 2.95 and 1 at 3.10 Å), 4 Mg (3 at 3.14 and 1 at 3.39 Å) and 3 Sc at 3.45 Å", "Mg1": "8 Sc (2 at 3.13 and 6 at 3.14 Å) and 6 In at 3.43 Å", "Mg2": "3 Mg at 2.90 Å, 1 In at 3.06 Å and 7 Sc (3 at 3.25, 1 at 3.39 and 3 at 3.40 Å)", "In": "7 Sc (3 at 2.95, 1 at 3.10 and 3 at 3.15 Å) and 4 Mg (1 at 3.06 and 3 at 3.43 Å)"}, "lowest_mixture_of_other_formulas": [{"formula": "Sc2MgIn", "space_group": "Cmcm", "share_of_atoms": 0.889, "formation_energy_eV_per_atom": -0.36, "structure_is_from": "OQMD"}, {"formula": "Mg", "share_of_atoms": 0.111}], "energy_above_that_mixture_meV_per_atom": 45}, "structure": {"cell": {"a": 4.993, "c": 9.55}, "sites": [["Sc", "2c", 0, 0, 0.3276], ["Sc", "2d", "1/3", "2/3", 0.1291], ["Mg", "1a", 0, 0, 0], ["Mg", "2d", "1/3", "2/3", 0.4843], ["In", "2d", "1/3", "2/3", 0.8048]], "relaxed_in": "r²SCAN", "before_relaxation": {"source": "a calculated one from the Alexandria database", "space_group": "P-3m1", "cell": {"a": 5.001, "c": 9.554}, "sites": [["Sc", "2c", 0, 0, 0.3268], ["Sc", "2d", "1/3", "2/3", 0.1269], ["Mg", "1a", 0, 0, 0], ["Mg", "2d", "1/3", "2/3", 0.4776], ["In", "2d", "1/3", "2/3", 0.8019]]}}, "notes_on_the_results": {"notes": ["No lower state came from starting with parallel or opposed spins."]}, "run_times": {"relaxation_and_ground_state": ["The learned potential PET-MAD, first guess at the structure, which DFT may not use (9 atoms): 16 s on 4 vCPUs (AMD EPYC).", "r²SCAN single point, 9 runs (9 atoms): from 6 s (196 k-points, light settings) to 23 s (196 k-points, spin-polarised, light settings) on 4 vCPUs (AMD EPYC), summing to 2.0 min.", "r²SCAN single point, 2 runs (18 atoms, 98 k-points, spin-polarised, light settings): 7 to 9 s each on 16 vCPUs (AMD EPYC).", "r²SCAN relaxation (9 atoms, 243 k-points, 5 steps): 9 s on 16 vCPUs (AMD EPYC).", "r²SCAN single point with band energies (9 atoms, 243 k-points, bands at 139 k-points): 10 s on 16 vCPUs (AMD EPYC).", "Together these used 18 vCPU-minutes."]}}